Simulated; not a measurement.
{"material": "HfOs on 3C-SiC(110)", "family": "contacts to silicon carbide", "design": {"semiconductor": "3C-SiC", "face": "(110)", "contact": "HfOs"}, "name": "HfOs on 3C-SiC(110)", "semiconductor": "3C-SiC", "semiconductor_face": "(110)", "contact": "HfOs", "contact_structure": "relaxed from COD 1523505", "contact_space_group": "Pm-3m", "spin": "none, so any magnetic order is left out", "terminating_element": null, "segregated_element": null, "method": "Periodic cells of alternating semiconductor and contact, each with two interfaces and its own orientation of the contact, which takes the strain. The learned potential PET-MAD chose each cell's endings and arrangement. Our DFT code then relaxed all but the semiconductor's middle in r²SCAN (PAW, 480 eV). A barrier joins r²SCAN's Fermi level to the bulk's HSE06 band edges through the electrostatic potential in that middle, with spin–orbit coupling in the valence edge. It and the interface energy are means of the cell's two interfaces. The interface energy is against the bulk semiconductor and the strained contact, whose strain energy is the learned potential's, at the chemical potentials given, which are in the middle of any range that is left free, and against the pure element for any added atoms. That with no reservoir has each cell at the potentials that favour it least, of those that the two crystals allow. A relaxation has settled once its forces are under 0.12 eV/Å and the next step promises under 0.03 eV, or once they are under 0.35 eV/Å and two steps have gained under 0.03 eV.", "check_against_measurements": {"summary": "This method failed its comparison with measurements on such contacts. Against 8 published barriers of cleanly laid or reacted contacts on bare 6H-SiC, it was 0.39 eV off (root mean square), and 0.18 eV too high on average. Seven more, on oxygen-covered 3C-SiC, were 0.71 eV too low. Over all 15, the difference between two contacts was 0.51 eV off, which is worse than the 0.41 eV of predicting none, and had the right sign in only 12 of 23 pairs that differ by 0.2 eV or more. Most compounds, and interface energies, are unchecked. The calculated gaps are 0.11 to 0.14 eV under the measured ones in Hara's thesis (Kyoto University). So these values are this method's, and aren't known to be a real contact's.", "properties": {}}, "notes": ["every interface is clean and at 0 K; the search lets the outer 3 to 4 Å of each crystal mix, which for a reactive metal can take up most or all of the contact, as that may be only 11 Å thick", "the search is short and can miss the lowest arrangement, and the barriers have no image lowering or band bending", "the k-mesh is shifted to leave out the zone's centre, so states at a band's very edge aren't sampled; a negative barrier means that the Fermi level lies in the band, and its size is rough", "VASP supplied the band edges' small steps from the k-mesh to the true extrema, and the spin–orbit shift"], "caution": "Some of these results are doubtful; see the notes after them.", "electron_barrier_eV": 0.18, "hole_barrier_eV": 2.05, "hse06_band_gap_eV": 2.22, "interface_energy_J_per_m2": 2.06, "interface_energy_with_no_reservoir_J_per_m2": 2.43, "values_are": "means over the cells", "cells_without_a_result": 0, "barrier_standard_error_eV": 0.26, "barrier_standard_error_is": "from these cells' scatter", "chemical_potentials_against_the_elements_eV": {"Si": -0.36, "C": -0.36, "Hf": -0.77, "Os": -0.77}, "cells": [{"contact_face": "(100)", "contact_strains_percent": [6.1, 0.0], "area_angstrom2": 67.0, "formula": "C64Hf31Os24Si66", "electron_barrier_eV": 0.44, "hole_barrier_eV": 1.78, "interface_energy_J_per_m2": 2.35, "k_mesh": [4, 4, 1], "largest_force_eV_per_angstrom": 0.102, "relaxation_settled": true, "thickest_mixed_layer_angstrom": 0.4, "contact_atoms": 55, "contact_atoms_over_3.6_angstrom_from_the_semiconductors": 40, "structure_from_the_learned_potential": {"lattice_angstrom": [[-6.157, 4.354, 0.0], [-3.079, -8.707, 0.0], [-0.472, 1.744, 35.745]], "species": ["Hf", "Hf", "Hf", "Hf", "Hf", "Hf", "Os", "Os", "Os", "Os", "Os", "Os", "Hf", "Hf", "Hf", "Hf", "Hf", "Hf", "Si", "C", "C", "C", "Si", "C", "C", "Si", "Si", "Si", "Si", "Si", "Si", "Si", "C", "Si", "C", "C", "C", "Si", "C", "Si", "C", "Si", "C", "Si", "C", "Si", "C", "Si", "C", "Si", "C", "Si", "C", "Si", "C", "Si", "C", "Si", "C", "Si", "C", "Si", "C", "Si", "C", "Si", "C", "Si", "C", "Si", "C", "Si", "C", "Si", "C", "Si", "C", "Si", "C", "Si", "C", "Si", "C", "Si", "C", "Si", "C", "Si", "C", "Si", "C", "Si", "C", "Si", "C", "Si", "C", "Si", "C", "Si", "C", "Si", "C", "Si", "C", "Si", "C", "Si", "C", "Si", "C", "Si", "C", "Si", "C", "Si", "C", "Si", "C", "C", "Si", "Si", "C", "Si", "Si", "Si", "C", "C", "C", "C", "Si", "Si", "C", "C", "C", "C", "Si", "Si", "Si", "Si", "Si", "C", "C", "Si", "Si", "C", "C", "Hf", "Si", "Hf", "Hf", "Hf", "Hf", "Hf", "Hf", "Os", "Os", "Os", "Os", "Os", "Os", "Hf", "Hf", "Hf", "Hf", "Hf", "Hf", "Os", "Os", "Os", "Os", "Os", "Os", "Hf", "Hf", "Hf", "Hf", "Hf", "Hf", "Os", "Os", "Os", "Os", "Os", "Os"], "cartesian_positions_angstrom": [[-3.487, -1.725, -13.937], [-6.584, -3.166, -13.924], [-5.063, -6.076, -13.904], [-0.404, -0.241, -13.888], [-1.979, -4.639, -13.89], [-5.061, 1.178, -13.885], [-5.824, -1.034, -12.338], [-1.16, -2.424, -12.302], [-4.263, -3.93, -12.31], [-2.727, -6.766, -12.277], [-7.37, -5.316, -12.245], [-2.772, 0.438, -12.188], [-3.379, -1.934, -10.771], [-5.184, -5.909, -10.704], [-6.396, -3.056, -10.639], [-0.217, -0.161, -10.624], [-5.443, 0.94, -10.635], [-2.078, -4.805, -10.477], [-2.936, 0.485, -9.733], [-6.127, 3.182, -8.566], [-6.264, -0.978, -8.554], [-3.066, -1.035, -8.51], [-1.54, -2.224, -8.504], [-6.066, -5.354, -8.494], [-3.12, -5.466, -8.513], [-4.735, -2.078, -8.474], [-4.472, 2.248, -8.419], [-7.738, -2.166, -8.397], [-4.626, -6.52, -8.254], [-6.138, 4.279, -6.975], [-3.106, -4.337, -6.99], [-6.177, 0.02, -6.97], [-4.619, -3.205, -6.949], [-6.126, -4.323, -6.967], [-1.567, -3.258, -6.937], [-4.598, 1.088, -6.916], [-7.706, -3.3, -6.912], [-3.083, -0.02, -6.894], [-1.52, 1.016, -6.853], [-4.626, -2.168, -5.382], [-6.144, -5.431, -5.407], [-4.605, 2.179, -5.379], [-6.164, -1.075, -5.41], [-1.541, -2.185, -5.384], [-3.085, -5.426, -5.414], [-4.608, -6.528, -5.359], [-3.08, -1.102, -5.38], [-7.705, -2.171, -5.388], [-6.152, 3.246, -5.398], [-3.079, 0.0, -3.848], [-4.618, -3.265, -3.848], [-6.157, -4.354, -3.848], [-4.618, 1.088, -3.848], [0.0, 0.0, -3.848], [-1.539, -3.265, -3.848], [-3.079, -4.354, -3.848], [-1.539, 1.088, -3.848], [-6.157, 0.0, -3.848], [-7.696, -3.265, -3.848], [-4.618, -6.531, -2.309], [-3.079, -1.088, -2.309], [-4.618, -2.177, -2.309], [-6.157, -5.442, -2.309], [-7.696, -2.177, -2.309], [-6.157, 3.265, -2.309], [-1.539, -2.177, -2.309], [-3.079, -5.442, -2.309], [-4.618, 2.177, -2.309], [-6.157, -1.088, -2.309], [-3.079, -4.354, -0.77], [-1.539, 1.088, -0.77], [-3.079, 0.0, -0.77], [-4.618, -3.265, -0.77], [-6.157, 0.0, -0.77], [-7.696, -3.265, -0.77], [0.0, 0.0, -0.77], [-1.539, -3.265, -0.77], [-6.157, -4.354, -0.77], [-4.618, 1.088, -0.77], [-1.539, -2.177, 0.77], [-3.079, -5.442, 0.77], [-4.618, -6.531, 0.77], [-3.079, -1.088, 0.77], [-4.618, 2.177, 0.77], [-6.157, -1.088, 0.77], [-7.696, -2.177, 0.77], [-6.157, 3.265, 0.77], [-4.618, -2.177, 0.77], [-6.157, -5.442, 0.77], [0.0, 0.0, 2.309], [-1.539, -3.265, 2.309], [-3.079, -4.354, 2.309], [-1.539, 1.088, 2.309], [-6.157, -4.354, 2.309], [-4.618, 1.088, 2.309], [-6.157, 0.0, 2.309], [-7.696, -3.265, 2.309], [-3.079, 0.0, 2.309], [-4.618, -3.265, 2.309], [-7.696, -2.177, 3.848], [-6.157, 3.265, 3.848], [-1.539, -2.177, 3.848], [-3.079, -5.442, 3.848], [-4.618, -2.177, 3.848], [-6.157, -5.442, 3.848], [-4.618, 2.177, 3.848], [-6.157, -1.088, 3.848], [-4.618, -6.531, 3.848], [-3.079, -1.088, 3.848], [-6.156, -0.008, 5.405], [-7.699, -3.256, 5.369], [0.003, 0.002, 5.377], [-1.542, -3.275, 5.393], [-3.072, -0.006, 5.405], [-4.62, -3.264, 5.389], [-6.164, -4.347, 5.369], [-4.617, 1.08, 5.39], [-3.084, -4.353, 5.399], [-1.534, 1.089, 5.396], [-6.164, -5.459, 6.892], [-7.694, -2.16, 6.915], [-4.611, -2.168, 6.928], [-6.168, 3.245, 6.911], [-4.622, 2.156, 6.926], [-4.629, -6.526, 6.933], [-1.537, -2.203, 6.936], [-3.069, -1.1, 6.96], [-6.154, -1.086, 6.964], [-3.079, -5.435, 6.97], [-7.713, -3.285, 8.334], [-6.121, -4.324, 8.36], [-3.128, -8.676, 8.386], [-4.59, -3.263, 8.445], [-4.622, 1.06, 8.47], [-1.603, 1.098, 8.473], [-1.481, -3.257, 8.51], [-3.047, -4.325, 8.521], [-3.103, -0.068, 8.556], [-6.151, -0.064, 8.582], [-4.566, 2.194, 9.966], [-1.414, -2.044, 9.986], [-6.222, -5.244, 9.989], [-6.077, 3.443, 10.016], [-4.626, -2.262, 10.068], [-4.966, -6.636, 10.1], [-3.08, -1.165, 10.149], [-6.033, -1.074, 10.159], [-7.714, -3.505, 10.416], [-3.027, -5.286, 10.812], [-3.873, 0.165, 11.962], [-6.831, -1.231, 12.148], [-5.425, -4.426, 12.18], [-2.634, -2.791, 12.21], [-5.75, 2.776, 12.275], [-3.981, -7.298, 12.435], [-7.769, -3.64, 13.694], [-3.207, -5.051, 13.796], [-4.737, -2.115, 13.803], [-3.205, 2.192, 13.824], [-1.731, -0.727, 13.84], [-6.306, 0.752, 13.882], [-7.034, -1.426, 15.402], [-3.977, 0.038, 15.415], [-5.536, -4.334, 15.422], [-2.46, -2.873, 15.45], [-5.512, 2.926, 15.455], [-3.971, -7.236, 15.495], [-3.206, -5.058, 17.014], [-7.819, -3.604, 17.019], [-3.208, 2.202, 17.046], [-1.674, -0.703, 17.043], [-6.289, 0.749, 17.04], [-4.754, -2.154, 17.023], [-3.974, -7.23, 18.653], [-5.524, 2.924, 18.65], [-3.978, 0.024, 18.632], [-2.439, -2.88, 18.642], [-7.05, -1.422, 18.621], [-5.522, -4.328, 18.638], [-3.212, -5.054, 20.235], [-7.83, -3.607, 20.249], [-3.208, 2.203, 20.278], [-1.664, -0.699, 20.251], [-6.284, 0.75, 20.235], [-4.748, -2.159, 20.239]]}, "structure_relaxed_in_r2scan": {"lattice_angstrom": [[-6.157, 4.354, 0.0], [-3.079, -8.707, 0.0], [-0.432, 1.83, 35.74]], "species": ["Hf", "Hf", "Hf", "Hf", "Hf", "Hf", "Os", "Os", "Os", "Os", "Os", "Os", "Hf", "Hf", "Hf", "Hf", "Hf", "Hf", "Si", "C", "C", "C", "Si", "C", "C", "Si", "Si", "Si", "Si", "Si", "Si", "Si", "C", "Si", "C", "C", "C", "Si", "C", "Si", "C", "Si", "C", "Si", "C", "Si", "C", "Si", "C", "Si", "C", "Si", "C", "Si", "C", "Si", "C", "Si", "C", "Si", "C", "Si", "C", "Si", "C", "Si", "C", "Si", "C", "Si", "C", "Si", "C", "Si", "C", "Si", "C", "Si", "C", "Si", "C", "Si", "C", "Si", "C", "Si", "C", "Si", "C", "Si", "C", "Si", "C", "Si", "C", "Si", "C", "Si", "C", "Si", "C", "Si", "C", "Si", "C", "Si", "C", "Si", "C", "Si", "C", "Si", "C", "Si", "C", "Si", "C", "Si", "C", "C", "Si", "Si", "C", "Si", "Si", "Si", "C", "C", "C", "C", "Si", "Si", "C", "C", "C", "C", "Si", "Si", "Si", "Si", "Si", "C", "C", "Si", "Si", "C", "C", "Hf", "Si", "Hf", "Hf", "Hf", "Hf", "Hf", "Hf", "Os", "Os", "Os", "Os", "Os", "Os", "Hf", "Hf", "Hf", "Hf", "Hf", "Hf", "Os", "Os", "Os", "Os", "Os", "Os", "Hf", "Hf", "Hf", "Hf", "Hf", "Hf", "Os", "Os", "Os", "Os", "Os", "Os"], "cartesian_positions_angstrom": [[-3.54, -1.812, -13.925], [-6.648, -3.256, -13.906], [-5.101, -6.171, -13.918], [-0.466, -0.328, -13.897], [-2.002, -4.718, -13.876], [-5.081, 1.094, -13.861], [-5.845, -1.126, -12.324], [-1.149, -2.51, -12.308], [-4.308, -4.021, -12.3], [-2.848, -6.86, -12.32], [-7.426, -5.39, -12.277], [-2.799, 0.339, -12.209], [-3.319, -2.058, -10.733], [-5.278, -6.002, -10.732], [-6.343, -3.147, -10.608], [-0.226, -0.271, -10.662], [-5.534, 0.795, -10.555], [-2.17, -4.975, -10.501], [-2.963, 0.428, -9.731], [-6.135, 3.189, -8.567], [-6.229, -0.908, -8.54], [-3.063, -1.032, -8.518], [-1.548, -2.268, -8.52], [-6.058, -5.343, -8.517], [-3.083, -5.497, -8.474], [-4.742, -2.065, -8.483], [-4.479, 2.271, -8.438], [-7.686, -2.177, -8.4], [-4.6, -6.507, -8.265], [-6.134, 4.288, -6.968], [-3.096, -4.337, -6.982], [-6.174, 0.052, -6.955], [-4.613, -3.2, -6.95], [-6.115, -4.321, -6.968], [-1.568, -3.249, -6.918], [-4.587, 1.107, -6.922], [-7.689, -3.303, -6.905], [-3.082, -0.012, -6.894], [-1.522, 1.025, -6.866], [-4.624, -2.165, -5.386], [-6.137, -5.431, -5.406], [-4.6, 2.185, -5.381], [-6.16, -1.071, -5.407], [-1.543, -2.178, -5.384], [-3.085, -5.428, -5.406], [-4.605, -6.529, -5.361], [-3.081, -1.094, -5.378], [-7.701, -2.17, -5.39], [-6.15, 3.252, -5.394], [-3.079, 0.0, -3.848], [-4.618, -3.265, -3.848], [-6.157, -4.354, -3.848], [-4.618, 1.088, -3.848], [0.0, 0.0, -3.848], [-1.539, -3.265, -3.848], [-3.079, -4.354, -3.848], [-1.539, 1.088, -3.848], [-6.157, 0.0, -3.848], [-7.696, -3.265, -3.848], [-4.618, -6.531, -2.309], [-3.079, -1.088, -2.309], [-4.618, -2.177, -2.309], [-6.157, -5.442, -2.309], [-7.696, -2.177, -2.309], [-6.157, 3.265, -2.309], [-1.539, -2.177, -2.309], [-3.079, -5.442, -2.309], [-4.618, 2.177, -2.309], [-6.157, -1.088, -2.309], [-3.079, -4.354, -0.77], [-1.539, 1.088, -0.77], [-3.079, 0.0, -0.77], [-4.618, -3.265, -0.77], [-6.157, 0.0, -0.77], [-7.696, -3.265, -0.77], [0.0, 0.0, -0.77], [-1.539, -3.265, -0.77], [-6.157, -4.354, -0.77], [-4.618, 1.088, -0.77], [-1.539, -2.177, 0.77], [-3.079, -5.442, 0.77], [-4.618, -6.531, 0.77], [-3.079, -1.088, 0.77], [-4.618, 2.177, 0.77], [-6.157, -1.088, 0.77], [-7.696, -2.177, 0.77], [-6.157, 3.265, 0.77], [-4.618, -2.177, 0.77], [-6.157, -5.442, 0.77], [0.0, 0.0, 2.309], [-1.539, -3.265, 2.309], [-3.079, -4.354, 2.309], [-1.539, 1.088, 2.309], [-6.157, -4.354, 2.309], [-4.618, 1.088, 2.309], [-6.157, 0.0, 2.309], [-7.696, -3.265, 2.309], [-3.079, 0.0, 2.309], [-4.618, -3.265, 2.309], [-7.696, -2.177, 3.848], [-6.157, 3.265, 3.848], [-1.539, -2.177, 3.848], [-3.079, -5.442, 3.848], [-4.618, -2.177, 3.848], [-6.157, -5.442, 3.848], [-4.618, 2.177, 3.848], [-6.157, -1.088, 3.848], [-4.618, -6.531, 3.848], [-3.079, -1.088, 3.848], [-6.156, -0.006, 5.405], [-7.698, -3.256, 5.37], [0.004, 0.004, 5.377], [-1.542, -3.273, 5.391], [-3.074, -0.006, 5.407], [-4.62, -3.26, 5.39], [-6.163, -4.344, 5.37], [-4.618, 1.081, 5.384], [-3.085, -4.352, 5.398], [-1.534, 1.087, 5.391], [-6.163, -5.463, 6.889], [-7.693, -2.154, 6.911], [-4.612, -2.17, 6.938], [-6.171, 3.247, 6.909], [-4.624, 2.155, 6.922], [-4.625, -6.529, 6.93], [-1.541, -2.202, 6.938], [-3.071, -1.097, 6.964], [-6.152, -1.084, 6.959], [-3.08, -5.437, 6.959], [-7.709, -3.291, 8.326], [-6.117, -4.326, 8.352], [-3.132, -8.673, 8.381], [-4.6, -3.271, 8.449], [-4.621, 1.067, 8.463], [-1.594, 1.105, 8.477], [-1.492, -3.255, 8.506], [-3.055, -4.329, 8.513], [-3.104, -0.065, 8.565], [-6.155, -0.057, 8.58], [-4.56, 2.164, 9.98], [-1.437, -2.065, 9.989], [-6.24, -5.247, 10.0], [-6.094, 3.428, 10.02], [-4.635, -2.28, 10.087], [-4.973, -6.636, 10.11], [-3.092, -1.164, 10.157], [-6.032, -1.065, 10.16], [-7.717, -3.582, 10.401], [-3.033, -5.27, 10.78], [-3.836, 0.192, 11.978], [-6.822, -1.23, 12.138], [-5.443, -4.394, 12.208], [-2.707, -2.724, 12.195], [-5.8, 2.747, 12.252], [-3.952, -7.283, 12.426], [-7.773, -3.632, 13.765], [-3.216, -5.037, 13.819], [-4.748, -2.112, 13.836], [-3.175, 2.207, 13.844], [-1.71, -0.712, 13.856], [-6.28, 0.756, 13.9], [-7.049, -1.43, 15.402], [-3.976, 0.046, 15.406], [-5.515, -4.332, 15.419], [-2.443, -2.877, 15.442], [-5.496, 2.933, 15.438], [-3.963, -7.237, 15.484], [-3.205, -5.052, 17.031], [-7.82, -3.604, 17.034], [-3.21, 2.206, 17.06], [-1.662, -0.698, 17.052], [-6.292, 0.749, 17.052], [-4.755, -2.15, 17.037], [-3.975, -7.236, 18.65], [-5.522, 2.921, 18.648], [-3.978, 0.02, 18.625], [-2.436, -2.877, 18.643], [-7.051, -1.425, 18.622], [-5.515, -4.327, 18.629], [-3.204, -5.054, 20.226], [-7.829, -3.609, 20.242], [-3.206, 2.198, 20.268], [-1.667, -0.708, 20.252], [-6.278, 0.751, 20.245], [-4.745, -2.156, 20.244]]}}, {"contact_face": "(110)", "contact_strains_percent": [-5.1, -5.1], "area_angstrom2": 26.8, "formula": "C24Hf12Os12Si24", "electron_barrier_eV": -0.09, "hole_barrier_eV": 2.31, "interface_energy_J_per_m2": 1.77, "k_mesh": [6, 6, 1], "largest_force_eV_per_angstrom": 0.087, "relaxation_settled": true, "thickest_mixed_layer_angstrom": 0.0, "contact_atoms": 24, "contact_atoms_over_3.6_angstrom_from_the_semiconductors": 16, "structure_from_the_learned_potential": {"lattice_angstrom": [[3.079, 4.354, 0.0], [-3.079, 4.354, 0.0], [-1.542, 0.005, 32.576]], "species": ["Hf", "Hf", "Os", "Os", "Os", "Os", "Hf", "Hf", "C", "C", "Si", "Si", "C", "C", "Si", "Si", "Si", "C", "Si", "C", "Si", "C", "Si", "C", "Si", "C", "Si", "C", "Si", "C", "Si", "C", "Si", "C", "Si", "C", "Si", "C", "Si", "C", "Si", "C", "Si", "C", "Si", "C", "Si", "C", "Si", "Si", "C", "C", "Si", "Si", "C", "C", "Hf", "Hf", "Os", "Os", "Os", "Os", "Hf", "Hf", "Os", "Os", "Hf", "Hf", "Os", "Os", "Hf", "Hf"], "cartesian_positions_angstrom": [[-1.547, 2.16, -12.743], [1.531, 2.16, -12.743], [-0.009, -0.019, -12.663], [-0.009, 4.335, -12.663], [-0.014, 6.459, -10.424], [-0.014, 2.106, -10.424], [-1.55, 4.32, -10.226], [1.528, 4.32, -10.226], [0.004, 3.282, -8.466], [0.004, 7.636, -8.466], [-1.537, 2.167, -8.413], [1.542, 2.167, -8.413], [1.541, 5.419, -6.921], [-1.538, 5.42, -6.92], [0.001, 4.349, -6.94], [0.001, -0.005, -6.939], [-1.539, 6.532, -5.372], [0.001, 7.617, -5.403], [-1.539, 2.178, -5.373], [0.0, 3.264, -5.404], [-3.079, 4.354, -3.848], [-1.539, 5.442, -3.848], [0.0, 4.354, -3.848], [1.539, 5.442, -3.848], [-1.539, 6.531, -2.309], [0.0, 7.619, -2.309], [-1.539, 2.177, -2.309], [0.0, 3.265, -2.309], [-3.079, 4.354, -0.77], [-1.539, 5.442, -0.77], [0.0, 4.354, -0.77], [1.539, 5.442, -0.77], [-1.539, 6.531, 0.77], [0.0, 7.619, 0.77], [-1.539, 2.177, 0.77], [0.0, 3.265, 0.77], [-3.079, 4.354, 2.309], [-1.539, 5.442, 2.309], [0.0, 4.354, 2.309], [1.539, 5.442, 2.309], [-1.539, 6.531, 3.848], [0.0, 7.619, 3.848], [-1.539, 2.177, 3.848], [0.0, 3.265, 3.848], [-3.079, 4.354, 5.374], [-1.54, 5.439, 5.402], [-0.001, 4.354, 5.374], [1.539, 5.439, 5.402], [1.539, 2.169, 6.94], [-1.54, 2.169, 6.94], [-0.0, 3.24, 6.92], [-0.0, 7.594, 6.92], [-0.0, 4.342, 8.414], [-0.0, -0.012, 8.414], [-1.537, 5.455, 8.465], [1.541, 5.455, 8.465], [-0.011, 6.496, 10.228], [-0.011, 2.142, 10.228], [-1.552, 4.282, 10.424], [1.526, 4.282, 10.424], [-1.548, 2.16, 12.664], [1.53, 2.16, 12.664], [-0.008, 4.338, 12.747], [-0.008, -0.016, 12.747], [1.529, 4.35, 15.109], [-1.55, 4.35, 15.109], [-0.01, 2.172, 15.095], [-0.01, 6.526, 15.095], [1.528, 2.174, 17.469], [-1.55, 2.174, 17.469], [-0.01, -0.003, 17.485], [-0.01, 4.35, 17.485]]}, "structure_relaxed_in_r2scan": {"lattice_angstrom": [[3.079, 4.354, 0.0], [-3.079, 4.354, 0.0], [-1.541, -0.009, 32.584]], "species": ["Hf", "Hf", "Os", "Os", "Os", "Os", "Hf", "Hf", "C", "C", "Si", "Si", "C", "C", "Si", "Si", "Si", "C", "Si", "C", "Si", "C", "Si", "C", "Si", "C", "Si", "C", "Si", "C", "Si", "C", "Si", "C", "Si", "C", "Si", "C", "Si", "C", "Si", "C", "Si", "C", "Si", "C", "Si", "C", "Si", "Si", "C", "C", "Si", "Si", "C", "C", "Hf", "Hf", "Os", "Os", "Os", "Os", "Hf", "Hf", "Os", "Os", "Hf", "Hf", "Os", "Os", "Hf", "Hf"], "cartesian_positions_angstrom": [[-1.545, 2.19, -12.743], [1.533, 2.19, -12.743], [-0.006, 0.011, -12.687], [-0.006, 4.364, -12.687], [-0.007, 6.466, -10.416], [-0.007, 2.112, -10.416], [-1.546, 4.334, -10.244], [1.532, 4.334, -10.244], [0.002, 3.29, -8.465], [0.001, 7.644, -8.465], [-1.539, 2.17, -8.41], [1.54, 2.17, -8.41], [1.54, 5.418, -6.906], [-1.539, 5.418, -6.905], [-0.0, 4.349, -6.952], [0.0, -0.005, -6.952], [-1.539, 6.535, -5.382], [0.0, 7.619, -5.394], [-1.539, 2.18, -5.382], [-0.0, 3.266, -5.394], [-3.079, 4.354, -3.848], [-1.539, 5.442, -3.848], [0.0, 4.354, -3.848], [1.539, 5.442, -3.848], [-1.539, 6.531, -2.309], [0.0, 7.619, -2.309], [-1.539, 2.177, -2.309], [0.0, 3.265, -2.309], [-3.079, 4.354, -0.77], [-1.539, 5.442, -0.77], [0.0, 4.354, -0.77], [1.539, 5.442, -0.77], [-1.539, 6.531, 0.77], [0.0, 7.619, 0.77], [-1.539, 2.177, 0.77], [0.0, 3.265, 0.77], [-3.079, 4.354, 2.309], [-1.539, 5.442, 2.309], [0.0, 4.354, 2.309], [1.539, 5.442, 2.309], [-1.539, 6.531, 3.848], [0.0, 7.619, 3.848], [-1.539, 2.177, 3.848], [0.0, 3.265, 3.848], [-3.079, 4.357, 5.382], [-1.54, 5.441, 5.394], [-0.0, 4.357, 5.382], [1.539, 5.441, 5.394], [1.538, 2.171, 6.95], [-1.54, 2.171, 6.95], [-0.001, 3.24, 6.905], [-0.001, 7.594, 6.905], [-0.001, 4.345, 8.408], [-0.001, -0.009, 8.408], [-1.539, 5.465, 8.464], [1.539, 5.465, 8.464], [-0.008, 6.508, 10.242], [-0.008, 2.154, 10.242], [-1.547, 4.286, 10.414], [1.532, 4.286, 10.414], [-1.547, 2.183, 12.686], [1.532, 2.183, 12.686], [-0.007, 4.362, 12.741], [-0.007, 0.008, 12.741], [1.531, 4.367, 15.101], [-1.547, 4.367, 15.101], [-0.008, 2.189, 15.094], [-0.008, 6.543, 15.094], [1.531, 2.189, 17.481], [-1.548, 2.189, 17.481], [-0.008, 0.011, 17.488], [-0.008, 4.364, 17.488]]}}], "notes_on_the_results": {"notes": ["at electron barriers under 0.02 eV the Fermi level is inside r²SCAN's own conduction band, whose electrons may hold the barrier up", "the search could add or remove atoms at the chemical potentials given, as if from a reservoir, and the interface energy includes what that gained; had the two crystals been their only source, with pure elements left over, the same cells would give 2.43 J/m², or less if those elements reacted in turn"]}, "run_times": ["structure search with the learned potential PET-MAD, 3 runs (72 to 185 atoms): 439 to 937 s each on 16 vCPUs (AMD EPYC).", "r²SCAN relaxation in our DFT code, 2 runs (72 to 185 atoms): 63 to 275 s each on 16 vCPUs (AMD EPYC).", "r²SCAN single point in our DFT code (185 atoms): 785 s on 16 vCPUs (AMD EPYC).", "r²SCAN single point in our DFT code (72 atoms): 76 s on 16 vCPUs (Intel Xeon)."]}